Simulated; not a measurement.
{"material": "Fm-3m ScSe(100) on P-6m2 WN(10-10)", "family": "joints between two conductors", "design": {"substrate": "WN", "film": "ScSe", "fit": 1}, "method": "One abrupt interface between two stoichiometric slabs in vacuum, at 0 K, with the film strained to the substrate. Indices are on the axes of each space group's standard setting. Each crystal was relaxed beforehand in r²SCAN+rVV10 in VASP. The learned potential PET-MAD ranked its faces and endings, and with D3 chose the arrangement, and but for magnetic metals and some other magnets set the film's thinning and inner displacements and each slab's far face, which DFT holds as they are. r²SCAN+rVV10 in our DFT code (PAW, 480 eV, dipole correction) relaxed up to 6 Å on each side of the interface, and the same atoms of each slab alone, for up to three pairs of endings. The values are those of the pair with the highest work of separation less the cost of its two cuts, which is the potential's less what the bare slabs gain in DFT.", "check_against_measurements": {"summary": "The works were compared with published values for 30 pairs. The 6 pairs of solid elements, whose values rest on estimated surface energies, were 0.27 J/m² off (root mean square), but the 24 of a metal on a carbide, nitride or boride, mostly measured as liquid drops and then raised by 28% (the median by which the solid metals' calculated surface energies exceed their liquids' measured surface tensions), were 1.3 J/m² too high on average, and their differences hardly beat predicting none (1.15 against 1.26 J/m²). The work functions of 41 faces, nearly all of elements, were 0.31 eV off, and 0.11 eV too low on average. Works between other compounds, and the distance, are unchecked. About a fifth of the library was added after this comparison: most of its magnets, ordered alloys and semimetals, every crystal of over 24 atoms, and those with Pr, Nd or a noble gas.", "properties": {"work of separation": {"bar": "missed, with an error in a change of 1.18 J/m², against a bar of 0.45 and 1.44 for predicting no change", "least_change_taken_as_resolved": "1.45 J/m²"}, "contact potential": {"bar": "missed, with an error in a change of 0.41 eV, against a bar of 0.30 and 0.82 for predicting no change", "least_change_taken_as_resolved": "0.45 eV"}}}, "warnings": ["Nothing tests how far the two crystals would react in time, or whether this interface could be grown. Other faces, endings or oxygen contents can give very different values."], "substrate": {"formula": "WN", "space_group": "P-6m2", "lattice_lengths_A": [2.845, 2.845, 2.888], "face": "(10-10)", "cells_in_the_ending": 1, "outer_planes_before_relaxing": "N, W at 0.8 Å, N at 2.5 Å", "on_the_relaxed_bare_face": "each element's outermost atom lies at a depth of 0.0 Å for N and 0.7 Å for W", "bare_work_function_eV": 5.09}, "film": {"formula": "ScSe", "space_group": "Fm-3m", "lattice_lengths_A": [5.454, 5.454, 5.454], "face": "(100)", "cells_in_the_ending": 1, "outer_planes_before_relaxing": "ScSe, ScSe at 2.7 Å", "on_the_relaxed_bare_face": "each element's outermost atom lies at a depth of 0.0 Å for Se and 0.5 Å for Sc", "note": "The lattice lengths are the unstrained crystal's, and the bare levels the strained film's.", "bare_work_function_eV": 3.09}, "fit": "5 cells of ScSe(100) on 9 of WN(10-10), with [031] along [1-210], in 73.9 Å² and 140 atoms; the film is strained by +0.5% and −1.0% in the plane and +0.3% along its normal", "values": {"work_of_separation_J_per_m2": 2.2, "shortest_distance_across_A": 2.05, "contact_potential_eV": -2.01}, "standard_errors": {}, "definitions": {"work_of_separation_J_per_m2": "The energy to part the interface into two relaxed slabs, with the film still strained.", "shortest_distance_across_A": "The shortest distance between an atom of the substrate and one of the film.", "contact_potential_eV": "The film's work function less the substrate's, on the bare faces that join."}, "search": ["the learned potential PET-MAD, with D3's dispersion, relaxed 32 placings, and has a work of separation of 1.96 J/m² for this one", "WN ends, before relaxing and in one cell of its face, in N, W at 0.8 Å, N at 2.5 Å", "ScSe ends, before relaxing and in one cell of its face, in ScSe, ScSe at 2.7 Å"], "other_endings": [], "bonding": "shortest distance across 2.05 Å (Sc–N, the film's atom first); contacts within 1.17 times their covalent radii and 0.7 Å of both atoms' shortest: Sc–N 12.2 per nm² at 2.05–2.43 Å, Sc–W 2.7 per nm² at 2.84 Å", "structure": {"cell_A": [[8.535, 0.0, 0.0], [0.0, 8.663, 0.0], [0.0, 0.0, 38.4]], "symbols": "W N W N W N W N W N W N W N W N W N W N W N W N W N W N W N W N W N W N W N W N W N W N W N W N W N W N W N W N W N W N W N W N W N W N W N W N W N W N W N W N W N W N W N W N W N Sc Se Sc Se Sc Se Sc Se Sc Se Sc Se Sc Se Sc Se Sc Se Sc Se Sc Se Sc Se Sc Se Sc Se Sc Se Sc Se Sc Se Sc Se Sc Se Sc Se Sc Se Sc Se Sc Se Sc Se Sc Se", "substrate_atoms": 90, "positions_from_the_learned_potential_A": [[0.0, 8.66, 7.05], [1.42, 1.44, 7.76], [1.42, 8.66, 9.42], [2.84, 1.45, 10.26], [0.0, 0.0, 11.89], [1.42, 1.44, 12.72], [1.42, 8.66, 14.33], [2.84, 1.44, 15.14], [0.01, 8.66, 16.76], [1.52, 1.41, 17.57], [0.0, 2.89, 7.05], [1.42, 4.33, 7.76], [1.42, 2.89, 9.42], [2.84, 4.33, 10.26], [0.0, 2.89, 11.89], [1.42, 4.33, 12.72], [1.43, 2.89, 14.36], [2.84, 4.35, 15.16], [8.53, 2.87, 16.81], [1.42, 4.32, 17.61], [0.0, 5.77, 7.05], [1.42, 7.22, 7.76], [1.42, 5.77, 9.42], [2.84, 7.22, 10.26], [0.0, 5.78, 11.89], [1.42, 7.22, 12.72], [1.41, 5.77, 14.36], [2.84, 7.18, 15.14], [8.53, 5.77, 16.8], [1.33, 7.23, 17.57], [2.85, 8.66, 7.05], [4.27, 1.44, 7.76], [4.27, 8.66, 9.42], [5.69, 1.45, 10.26], [2.84, 0.0, 11.89], [4.27, 1.44, 12.72], [4.27, 8.65, 14.37], [5.68, 1.44, 15.16], [2.83, 8.65, 16.76], [4.23, 1.44, 17.58], [2.85, 2.89, 7.05], [4.27, 4.33, 7.76], [4.27, 2.89, 9.42], [5.69, 4.33, 10.26], [2.84, 2.89, 11.89], [4.27, 4.33, 12.72], [4.25, 2.89, 14.34], [5.69, 4.33, 15.12], [2.84, 2.88, 16.8], [4.3, 4.43, 17.57], [2.85, 5.77, 7.05], [4.27, 7.22, 7.76], [4.27, 5.77, 9.42], [5.69, 7.22, 10.26], [2.84, 5.78, 11.89], [4.27, 7.22, 12.72], [4.27, 5.77, 14.34], [5.7, 7.23, 15.16], [2.85, 5.78, 16.81], [4.27, 7.17, 17.58], [5.69, 8.66, 7.05], [7.11, 1.44, 7.76], [7.11, 8.66, 9.42], [8.53, 1.45, 10.26], [5.69, 0.0, 11.89], [7.11, 1.44, 12.72], [7.1, 0.01, 14.37], [0.01, 1.48, 15.14], [5.69, 8.66, 16.82], [7.11, 1.48, 17.58], [5.69, 2.89, 7.05], [7.11, 4.33, 7.76], [7.11, 2.89, 9.42], [8.53, 4.33, 10.26], [5.69, 2.89, 11.89], [7.11, 4.33, 12.72], [7.11, 2.89, 14.34], [0.0, 4.31, 15.16], [5.67, 2.88, 16.77], [7.09, 4.22, 17.57], [5.69, 5.77, 7.05], [7.11, 7.22, 7.76], [7.11, 5.77, 9.42], [8.53, 7.22, 10.26], [5.69, 5.78, 11.89], [7.11, 7.22, 12.72], [7.13, 5.77, 14.34], [8.53, 7.23, 15.13], [5.71, 5.77, 16.77], [7.15, 7.21, 17.58], [3.14, 0.87, 30.99], [2.29, 6.93, 31.35], [2.29, 6.93, 28.57], [3.14, 0.87, 28.42], [3.14, 0.88, 25.77], [2.29, 6.94, 25.77], [2.29, 6.93, 23.1], [3.14, 0.87, 23.02], [3.07, 1.08, 19.38], [2.26, 6.93, 20.42], [4.85, 6.07, 30.99], [3.99, 3.47, 31.35], [3.99, 3.46, 28.57], [4.85, 6.06, 28.42], [4.85, 6.07, 25.77], [3.99, 3.48, 25.77], [4.0, 3.47, 23.1], [4.85, 6.07, 23.02], [4.63, 5.99, 19.37], [4.01, 3.47, 20.41], [8.26, 7.8, 30.99], [7.41, 5.2, 31.35], [7.41, 5.2, 28.57], [8.26, 7.8, 28.42], [8.26, 7.81, 25.77], [7.41, 5.21, 25.77], [7.41, 5.21, 23.1], [8.26, 7.81, 23.02], [8.31, 7.59, 19.38], [7.4, 5.19, 20.41], [1.44, 4.33, 30.99], [0.58, 1.73, 31.35], [0.58, 1.73, 28.57], [1.43, 4.33, 28.42], [1.43, 4.34, 25.77], [0.58, 1.74, 25.77], [0.58, 1.74, 23.1], [1.43, 4.34, 23.02], [1.44, 4.33, 19.67], [0.6, 1.75, 20.42], [6.56, 2.6, 30.99], [5.7, 0.0, 31.35], [5.7, 8.66, 28.57], [6.55, 2.6, 28.42], [6.55, 2.61, 25.77], [5.7, 0.01, 25.77], [5.7, 0.0, 23.0], [6.55, 2.61, 23.02], [6.77, 2.68, 19.37], [5.7, 8.66, 20.31]], "relaxed_positions_A": [[0.0, 8.66, 7.05], [1.42, 1.44, 7.76], [1.42, 8.66, 9.42], [2.84, 1.45, 10.26], [0.0, 0.0, 11.89], [1.42, 1.44, 12.72], [1.42, 8.66, 14.39], [2.85, 1.45, 15.15], [0.01, 8.68, 16.77], [1.52, 1.42, 17.59], [0.0, 2.89, 7.05], [1.42, 4.33, 7.76], [1.42, 2.89, 9.42], [2.84, 4.33, 10.26], [0.0, 2.89, 11.89], [1.42, 4.33, 12.72], [1.46, 2.9, 14.37], [2.84, 4.38, 15.17], [8.53, 2.88, 16.84], [1.42, 4.33, 17.64], [0.0, 5.77, 7.05], [1.42, 7.22, 7.76], [1.42, 5.77, 9.42], [2.84, 7.22, 10.26], [0.0, 5.78, 11.89], [1.42, 7.22, 12.72], [1.39, 5.77, 14.37], [2.84, 7.14, 15.14], [8.53, 5.77, 16.84], [1.33, 7.24, 17.59], [2.85, 8.66, 7.05], [4.27, 1.44, 7.76], [4.27, 8.66, 9.42], [5.69, 1.45, 10.26], [2.84, 0.0, 11.89], [4.27, 1.44, 12.72], [4.26, 8.66, 14.39], [5.68, 1.44, 15.16], [2.83, 8.65, 16.77], [4.24, 1.44, 17.61], [2.85, 2.89, 7.05], [4.27, 4.33, 7.76], [4.27, 2.89, 9.42], [5.69, 4.33, 10.26], [2.84, 2.89, 11.89], [4.27, 4.33, 12.72], [4.23, 2.91, 14.39], [5.69, 4.33, 15.12], [2.85, 2.89, 16.84], [4.3, 4.44, 17.6], [2.85, 5.77, 7.05], [4.27, 7.22, 7.76], [4.27, 5.77, 9.42], [5.69, 7.22, 10.26], [2.84, 5.78, 11.89], [4.27, 7.22, 12.72], [4.29, 5.79, 14.34], [5.7, 7.22, 15.16], [2.85, 5.78, 16.84], [4.27, 7.18, 17.62], [5.69, 8.66, 7.05], [7.11, 1.44, 7.76], [7.11, 8.66, 9.42], [8.53, 1.45, 10.26], [5.69, 0.0, 11.89], [7.11, 1.44, 12.72], [7.12, 0.01, 14.39], [0.01, 1.53, 15.14], [5.69, 8.66, 16.81], [7.11, 1.49, 17.62], [5.69, 2.89, 7.05], [7.11, 4.33, 7.76], [7.11, 2.89, 9.42], [8.53, 4.33, 10.26], [5.69, 2.89, 11.89], [7.11, 4.33, 12.72], [7.09, 2.88, 14.34], [0.0, 4.28, 15.17], [5.68, 2.89, 16.78], [7.08, 4.22, 17.6], [5.69, 5.77, 7.05], [7.11, 7.22, 7.76], [7.11, 5.77, 9.42], [8.53, 7.22, 10.26], [5.69, 5.78, 11.89], [7.11, 7.22, 12.72], [7.15, 5.75, 14.39], [8.52, 7.22, 15.15], [5.7, 5.77, 16.78], [7.14, 7.23, 17.61], [3.14, 0.86, 31.09], [2.28, 6.93, 31.45], [2.28, 6.92, 28.67], [3.13, 0.86, 28.52], [3.13, 0.87, 25.87], [2.28, 6.94, 25.87], [2.28, 6.93, 23.12], [3.14, 0.87, 23.12], [3.08, 1.1, 19.39], [2.27, 6.94, 20.47], [4.84, 6.06, 31.09], [3.99, 3.46, 31.45], [3.99, 3.46, 28.67], [4.84, 6.06, 28.52], [4.84, 6.07, 25.87], [3.99, 3.47, 25.87], [3.99, 3.46, 23.12], [4.84, 6.07, 23.12], [4.65, 6.02, 19.41], [4.01, 3.48, 20.46], [8.26, 7.79, 31.09], [7.4, 5.19, 31.45], [7.4, 5.19, 28.67], [8.25, 7.79, 28.52], [8.26, 7.8, 25.87], [7.4, 5.2, 25.87], [7.4, 5.21, 23.12], [8.25, 7.8, 23.12], [8.31, 7.57, 19.39], [7.38, 5.19, 20.46], [1.43, 4.33, 31.09], [0.58, 1.73, 31.45], [0.57, 1.73, 28.67], [1.43, 4.33, 28.52], [1.43, 4.34, 25.87], [0.57, 1.74, 25.87], [0.57, 1.74, 23.12], [1.43, 4.34, 23.12], [1.43, 4.33, 19.68], [0.58, 1.73, 20.47], [6.55, 2.6, 31.09], [5.7, -0.0, 31.45], [5.7, 8.66, 28.67], [6.55, 2.59, 28.52], [6.55, 2.6, 25.87], [5.7, 0.0, 25.87], [5.7, 0.0, 23.04], [6.55, 2.6, 23.13], [6.74, 2.65, 19.41], [5.69, 8.67, 20.38]], "largest_force_eV_per_A": 0.077}, "run_times": ["structure search with the learned potential PET-MAD and D3 (140 atoms): 187 s on 16 vCPUs (AMD EPYC).", "r²SCAN+rVV10 relaxation of a slab in our DFT code, 3 runs (50 to 140 atoms): 30 to 269 s each on 16 vCPUs (AMD EPYC).", "r²SCAN+rVV10 single point of a slab in our DFT code, 3 runs (50 to 140 atoms): 61 to 639 s each on 16 vCPUs (AMD EPYC, Intel Xeon)."]}